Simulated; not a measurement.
{"formula": "Sb2Se3", "space_group": "Pnma", "property": "an insulator's onset of absorption, refractive index and limiting solar efficiency", "method": {"name": "an absorption spectrum, starting from the crystal as relaxed in r²SCAN+rVV10", "program": "dft", "settings": {"gap": "own", "wavelength": 589, "thickness": 500}, "run_in": "r²SCAN+rVV10", "by_quantity": ["optical gap: r²SCAN+rVV10 with independent particles and r²SCAN+rVV10's gap, where absorption reaches 1 per μm", "birefringence: r²SCAN+rVV10 with independent particles and r²SCAN+rVV10's gap, at long wavelengths; in size", "electronic permittivity: r²SCAN+rVV10 with independent particles and r²SCAN+rVV10's gap; a mean over directions", "refractive index: r²SCAN+rVV10 with independent particles and r²SCAN+rVV10's gap, at long wavelengths; a mean over directions"], "in_general": "Direct transitions are summed as independent particles, usually on r²SCAN's bands, and all are moved by one shift, to the chosen method's least direct gap. Excitons, local fields, phonons and spin–orbit coupling are left out. Abbe numbers are typically a quarter too high, and absorption near the edge is often only half the measured. The DFT code gives the shifted dielectric function and the gap's transitions, from few k-points, since it interpolates by k·p theory. Our own scripts work out the absorption, indices, Kane energy and a film's limiting efficiency under NREL's ASTM G173 spectrum."}, "notes": ["Local fields would lower the index and the absorption most for light polarised perpendicular to its chains. If p, d or f levels of Sb form a band edge, spin–orbit coupling mixes them, which can brighten a weak or forbidden transition, though not one that parity forbids, and can shrink the spread between polarisations."], "structure": {"cell": {"a": 12.01, "b": 3.989, "c": 11.599}, "sites": [["Sb", "4c", 0.0302, 0.25, 0.1708], ["Sb", "4c", 0.3551, 0.25, 0.9615], ["Se", "4c", 0.053, 0.25, 0.6287], ["Se", "4c", 0.2105, 0.25, 0.306], ["Se", "4c", 0.372, 0.25, 0.5541]], "relaxed_in": "r²SCAN+rVV10", "starting_structure": "a measured one from the Crystallography Open Database"}, "values": {"photon_energy_at_which_absorption_reaches_1_per_μm_in_eV": 1.21, "height_of_the_onset_of_absorption_above_the_band_gap_in_eV": 0.1, "Kane_energy_of_the_transition_across_the_least_direct_gap_in_eV": 0.12, "spread_of_the_onset_of_absorption_between_polarisations_in_eV": 0.22, "absorption_coefficient_at_589_nm_in_per_μm": 39.81, "limiting_solar_efficiency_of_a_film_500_nm_thick_in_%": 29.9, "refractive_index_at_589_nm": 5.21, "refractive_index_at_589_nm_if_that_lies_below_the_direct_gap": null, "long-wave_refractive_index_by_independent_particles": 4.08, "electronic_permittivity_by_independent_particles": 16.63, "birefringence_at_589_nm": 1.812, "birefringence_at_589_nm_if_that_lies_below_the_direct_gap": null, "long-wave_birefringence_by_independent_particles": 0.753, "Abbe_number": null}, "notes_on_the_results": {"notes": ["Optical spectrum by independent particles, in the DFT code with r²SCAN+rVV10, without excitons, local fields, phonons or spin–orbit coupling. The least direct gap is the same as in r²SCAN+rVV10, 1.14 eV. The band gap in r²SCAN+rVV10 is 1.11 eV, and without phonons nothing is absorbed between the two.", "The transition across r²SCAN+rVV10's least direct gap, at a point near k = (0, 0, 0.22), is weak: its Kane energy 2|p|²/m is 0.12 eV, as a mean over polarisations (0.36 along a, 0.00 along b and 0.00 along c). The first one at that point whose mean Kane energy is 1 eV or more lies 0.10 eV higher.", "Averaged over polarisations, absorption reaches 1 per μm (10⁴ cm⁻¹) at 1.21 eV, which is 0.10 eV above the band gap of 1.11 eV, and 10 per μm at 1.59 eV. At 589 nm (2.10 eV) it is 40 per μm.", "Some polarisation reaches 1 per μm at 1.18 eV, and at 1.40 eV all of them do, a spread of 0.22 eV. By axis, it is first reached at 1.29 eV along a, 1.40 eV along b and 1.18 eV along c.", "Up to 8 eV, the mean ε₂ has a peak of 27 at 2.7 eV.", "With the ions held, the mean permittivity is 16.63 in the static limit, for a long-wave index of 4.08 and a birefringence of 0.753. At 589 nm the mean refractive index is 5.21 (4.21 along a, 6.02 along b and 5.28 along c), with a birefringence of 1.812. That photon's energy lies above the direct gap, so the index there is the real part of a complex one, and can change fast with the wavelength. The mean index doesn't rise from 656 nm to 486, where it is 5.20 and 4.87, so it has no Abbe number.", "Sunlight (AM1.5G) offers 44.1 mA/cm² above the band gap of 1.11 eV, of which a film 500 nm thick on a mirror, with no reflection at its front, absorbs 40.0. With only the radiative loss of a perfect absorber with that gap, the film's efficiency would be 29.9%."]}, "run_times": {"this_calculation": ["r²SCAN+rVV10 single point with independent-particle optics, 2 runs (20 atoms, 32 k-points): 2.1 min (1 k-point for the optics, 31 empty bands) and 21 min (99 empty bands) on 4 vCPUs (Intel Xeon)."]}}